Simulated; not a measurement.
{"formula": "Y(TeO3)Cl", "space_group": "Pnma", "property": "relaxed structure and formation energy", "method": {"name": "r²SCAN", "program": "dft", "known_error": "On oxides and halides in our tests, it missed measured formation enthalpies by 0.07 eV per atom and volumes by 1% on average. Its competing phases and elements may have used any of our builds. Put on one zero, their energies agreed within 0.13 meV per atom in nine of ten, but about one magnetic run in fifty ended in another state."}, "notes": ["A learned potential took the relaxation's first steps, and DFT finished it. No distortion of lower symmetry was looked for, except any that an order of spins or orbitals brings, so the crystal may be unstable against one.", "The values with spin–orbit coupling rest on a further run, with no atom moved. All the others leave it out.", "The hull is built from a list of measured and predicted phases of these elements, in the same method. Most of those were relaxed by a learned potential and then loosely by DFT, which in a few left the potential's cell as it was.", "In our tests the cohesive energies of 22 transition metals missed by 0.4 eV per atom on average, and a compound carries its elements' errors in proportion.", "A label such as O1 counts that element's sites, in the structure's order.", "The formation energy is relative to hcp Y (ferromagnetic in r²SCAN, unlike the real metal; the moments lower that metal by about 40 meV per Y atom), trigonal Te, Cl₂ molecules and O₂ molecules.", "Our list of phases has no other structure of this formula, so none was compared.", "The gap in r²SCAN is typically 20 to 30% too narrow, by our tests."], "values": {"formation_energy_eV_per_atom": -2.342, "energy_above_hull_meV_per_atom": 0, "cohesive_energy_eV_per_atom": 5.04, "band_gap_eV": 4.4, "gap_is_direct": false, "least_direct_gap_eV": 4.47, "density_g_per_cm3": 4.24, "volume_Å3_per_atom": 19.56, "magnetic_order": "none", "formation_energy_with_spin_orbit_eV_per_atom": -2.333, "band_gap_with_spin_orbit_eV": 4.37, "least_direct_gap_with_spin_orbit_eV": 4.44, "dimensions_of_bonding": 3, "is_polar": false, "nearest_neighbours_Å": {"Te–O": 1.85, "Y–O": 2.18, "Y–Cl": 2.78}, "neighbours": {"Y": "5 O (1 at 2.18, 2 at 2.26 and 2 at 2.37 Å) and 2 Cl at 2.78 and 2.83 Å [YO₅Cl₂ pentagonal bipyramid]", "Te": "3 O (1 at 1.85 and 2 at 1.89 Å) [TeO₃ trigonal pyramid]", "Cl": "2 Y at 2.78 and 2.83 Å (146° apart)", "O1": "1 Te at 1.85 Å and 1 Y at 2.18 Å", "O2": "1 Te at 1.89 Å and 2 Y at 2.26 and 2.37 Å"}, "shortest_distances_of_other_pairs_Å": {"Y–Y": 3.81}, "lowest_mixture_of_other_formulas": [{"formula": "YTe2O5Cl", "space_group": "P-1", "share_of_atoms": 0.75, "formation_energy_eV_per_atom": -1.937, "structure_is_by_analogy": true}, {"formula": "YOCl", "space_group": "R-3m", "share_of_atoms": 0.25, "formation_energy_eV_per_atom": -3.442, "structure_is_from": "the Materials Project"}], "energy_above_that_mixture_meV_per_atom": -29}, "structure": {"cell": {"a": 7.406, "b": 6.976, "c": 9.088}, "sites": [["Y", "4c", 0.0934, 0.25, 0.0366], ["Te", "4c", 0.1862, 0.25, 0.6307], ["Cl", "4c", 0.4269, 0.25, 0.1895], ["O", "4c", 0.2417, 0.25, 0.8289], ["O", "8d", 0.1439, 0.5666, 0.0667]], "relaxed_in": "r²SCAN", "before_relaxation": {"source": "a guess, made by putting other elements into another crystal's structure, and relaxing or resizing it with learned potentials", "space_group": "Pnma", "cell": {"a": 7.388, "b": 6.996, "c": 9.114}, "sites": [["Y", "4c", 0.0921, 0.25, 0.0383], ["Te", "4c", 0.1855, 0.25, 0.6322], ["Cl", "4c", 0.4262, 0.25, 0.1894], ["O", "4c", 0.2418, 0.25, 0.8308], ["O", "8d", 0.1435, 0.5668, 0.0667]]}}, "notes_on_the_results": {"notes": ["Through its 2 Cl and 5 O, Y shares edges with 2 Y and 1 Te, and corners with 2 Y and 3 Te. Through its 3 O, Te shares an edge with 1 Y, and corners with 3 Y.", "The relaxed crystal is itself among the listed phases, one built by analogy with a form of HoTeClO₃.", "No moments survive from a start with parallel spins.", "The band gap is indirect, from a point near k = (0.34, 0, 0) to a point near k = (0.02, 0.32, 0.25). The least direct gap lies at a point near k = (0.21, 0.31, 0.16). Here k is in the reciprocal axes of the conventional cell."]}, "run_times": {"relaxation_and_ground_state": ["The learned potential PET-MAD, first guess at the structure, which DFT may not use (24 atoms): 9 s on 4 vCPUs (AMD EPYC).", "r²SCAN single point, 2 runs (24 atoms): 17 s (3×3×3 k-mesh) and 75 s (24 k-points, spin-polarised) on 4 vCPUs (Intel Xeon).", "r²SCAN single point (24 atoms, 96 k-points): 11 s on 16 vCPUs (Intel Xeon).", "r²SCAN relaxation (24 atoms, 24 k-points, 5 steps): 15 s on 16 vCPUs (Intel Xeon).", "r²SCAN single point with band energies, 3 runs (24 atoms, 24 k-points): from 12 s (bands at 37 k-points) to 25 s (bands at 58 k-points) on 16 vCPUs (Intel Xeon), summing to 51 s.", "r²SCAN+SOC single point with band energies (24 atoms, 3×3×3 k-mesh, bands at 17 k-points): 28 s on 16 vCPUs (Intel Xeon).", "Together these used 35 vCPU-minutes."]}}